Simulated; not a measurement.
{"formula": "Cs3FeSe3", "space_group": "Cmce", "property": "magnetic ground state among collinear orders", "method": {"name": "r²SCAN+rVV10", "program": "dft", "known_error": "On insulators without a U in our tests, it told rightly whether a magnet has a net moment or is an antiferromagnet in 124 of 135, missed measured ordered moments by 0.4 μB on average, and gave an order to 9 of 22 that really have none. Its competing phases and elements may have used any of our builds. Put on one zero, their energies agreed within 0.13 meV per atom in nine of ten, but about one magnetic run in fifty ended in another state."}, "notes": ["The moments are spins alone, and a site's is that within a sphere whose radius is about 0.4 of its atom's shortest bond.", "A label such as Se2 counts that element's sites, in the structure's order.", "Without a U, the gap in r²SCAN+rVV10 of a compound with moments on an open d shell can be several times too narrow."], "caution": "Some of these results are doubtful; see the notes after them.", "values": {"magnetic_order": "antiferromagnetic", "kind_of_order_is_decided_in_this_method": true, "net_moment_μB_per_formula_unit": 0.0, "site_moments_μB": {"Fe": [3.54, -3.54], "Se2": [0.13, -0.13]}, "list_of_orders": [{"order": "the ground state's order (spins opposed in all of the Fe–Fe pairs at 3.25 Å, none at 7.45 Å, none at 7.79 Å and all at 7.89 Å)", "energy_meV_per_magnetic_atom": -145}, {"order": "spins opposed in all of the Fe–Fe pairs at 3.25 Å, none at 7.45 Å, none at 7.79 Å and half at 7.89 Å", "energy_meV_per_magnetic_atom": -144}, {"order": "spins opposed in all of the Fe–Fe pairs at 3.25 Å, all at 7.45 Å, half at 7.79 Å and half at 7.89 Å", "energy_meV_per_magnetic_atom": -144}, {"order": "spins opposed in all of the Fe–Fe pairs at 3.25 Å, none at 7.45 Å, all at 7.79 Å and all at 7.89 Å", "energy_meV_per_magnetic_atom": -143}, {"order": "parallel spins", "energy_meV_per_magnetic_atom": 0}]}, "structure": {"cell": {"a": 19.933, "b": 7.446, "c": 13.877}, "sites": [["Cs", "8f", 0, 0.1212, 0.1942], ["Cs", "16g", 0.1765, 0.1405, 0.878], ["Fe", "8d", 0.4237, 0, 0], ["Se", "8f", 0, 0.2275, 0.444], ["Se", "16g", 0.1433, 0.1248, 0.6247]], "relaxed_in": "r²SCAN+rVV10", "starting_structure": "a calculated one from the Materials Project"}, "ground_state": {"method": "r²SCAN+rVV10", "program": "dft", "energy_above_hull_meV_per_atom": 0}, "notes_on_the_results": {"notes": ["By their coarse meshes of k-points, the list's energies can be several meV off.", "Spins are opposed in all of the Fe–Fe pairs at 3.04 Å. The spins form (101) layers 1.7 to 4.0 Å apart, two up and two down.", "This is the lowest state found from 16 collinear starts. The list's distances and energies, per Fe, are from rougher runs with fewer k-points, on the structure relaxed from parallel spins. With the two compared states relaxed and with the full k-points, this state lies 172 meV per Fe below parallel spins. The list leaves out further states, from −142 up."]}}